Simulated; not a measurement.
{"formula": "CaIrGe", "space_group": "Pnma", "property": "Mössbauer parameters", "of": {"nucleus": "193Ir"}, "method": {"name": "r²SCAN", "program": "dft", "known_error": "These runs use's own PAW data, which differ from the ground state's."}, "notes": ["Spin–orbit coupling is left out, which can move the gradients at and beside Ir. In our tests it moved some heavy elements' by next to nothing, and Bi's in Bi₂Se₃ by over half.", "Where the asymmetry is near 1, the signs and Vzz's axis say little."], "values": {"sites": {"Ir": {"isomer_shift_mm_per_s": 0.04, "quadrupole_splitting_mm_per_s": -1.0, "Vzz_1e21_V_per_m2": -5.89, "asymmetry": 0.82, "Vzz_axis": "towards a neighbouring Ge"}}}, "structure": {"cell": {"a": 7.209, "b": 4.339, "c": 7.206}, "sites": [["Ca", "4c", 0.0029, 0.25, 0.1801], ["Ir", "4c", 0.349, 0.25, 0.9311], ["Ge", "4c", 0.1949, 0.25, 0.6109]], "relaxed_in": "r²SCAN", "starting_structure": "a calculated one from the Alexandria database"}, "ground_state": {"method": "r²SCAN", "program": "dft", "energy_above_hull_meV_per_atom": 26, "magnetic_order": "none"}, "notes_on_the_results": {"notes": ["The parameters are for atoms at rest. Velocities are for the γ ray of 73 keV. The splitting has the sign of eQVzz, for the ground level's tabulated quadrupole moment Q of +751 mb (Stone, IAEA, INDC(NDS)-0833, 2021).", "By Löwdin's projections in the DFT code, Ir's d orbitals hold 8.16 electrons, and dxy + dx²−y² − (dxz + dyz)/2 − dz² is −0.10, with z along the axis of Vzz. These counts move charge from anions to cations, so they compare only between sites with like neighbours, and to about 0.03 electron. A positive imbalance makes Vzz more positive, but uneven p orbitals, which aren't counted, often outweigh it.", "The isomer shift is against Ir metal, from the density at the nucleus by a straight line that is fitted to the measured shifts of 7 sites. So few sites make the known error itself unsure, and five of them are complex ions, which we calculated in salts of our own choice."]}, "run_times": {"this_property": ["r²SCAN single point with electric field gradients (12 atoms, 840 k-points): 74 s on 4 vCPUs (Intel Xeon).", "r²SCAN single point with electric field gradients on a coarser k-mesh as a check (12 atoms, 400 k-points): 77 s on 4 vCPUs (Intel Xeon).", "r²SCAN single point (12 atoms, 400 k-points): 10 s on 16 vCPUs (AMD EPYC).", "Together these used 13 vCPU-minutes."]}}